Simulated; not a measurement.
{"formula": "Zr4MnBi", "space_group": "Pnma", "property": "relaxed structure and formation energy", "method": {"name": "r²SCAN", "program": "our DFT code", "known_error": "On magnetic metals in our tests, it missed measured formation enthalpies by 0.08 eV per atom and volumes by 2% on average. Its competing phases and elements may have used any of our builds. Put on one zero, their energies agreed within 0.13 meV per atom in nine of ten, but about one magnetic run in fifty ended in another state."}, "notes": ["The values with spin–orbit coupling rest on a further run, with no atom moved and the spins started along c. All the others leave it out. In our tests on six compounds, our DFT code and VASP differed by 0.01 eV per atom on average in the coupling's effect on the formation energy.", "The hull is built from a list of measured and predicted phases of these elements, in the same method. Most of those were relaxed by a learned potential and then loosely by DFT, which in a few left the potential's cell as it was.", "In our tests the cohesive energies of 22 transition metals missed by 0.4 eV per atom on average, and a compound carries its elements' errors in proportion.", "Without spin–orbit coupling, which lowers free atoms of Tl, Pb, Bi and Po, the cohesive energy is too high.", "The states at the Fermi level are averaged over about 0.1 eV.", "A label such as Zr1 counts that element's sites, in the structure's order.", "The formation energy is relative to ω-Zr (lower in r²SCAN than its usual form), antiferromagnetic δ-Mn (lower in r²SCAN than its usual form) and rhombohedral Bi.", "Our list of phases has no other structure of this formula, so none was compared.", "r²SCAN can give a metal moments that are too large, or that the real one lacks, and can choose the wrong order."], "values": {"formation_energy_eV_per_atom": -0.234, "energy_above_hull_meV_per_atom": 43, "cohesive_energy_eV_per_atom": 4.95, "band_gap_eV": 0.0, "states_at_fermi_level_per_eV_per_atom": 0.57, "unenhanced_sommerfeld_coefficient_mJ_per_K2_per_mol_of_atoms": 1.35, "density_g_per_cm3": 7.89, "volume_Å3_per_atom": 22.07, "magnetic_order": "antiferromagnetic", "kind_of_order_is_decided_in_this_method": true, "net_moment_μB_per_formula_unit": 0.0, "formation_energy_with_spin_orbit_eV_per_atom": -0.22, "band_gap_with_spin_orbit_eV": 0.0, "states_at_fermi_level_with_spin_orbit_per_eV_per_atom": 0.58, "dimensions_of_bonding": 3, "is_polar": false, "nearest_neighbours_Å": {"Zr–Mn": 2.67, "Zr–Bi": 3.02}, "neighbours": {"Zr1": "3 Mn (2 at 2.73 and 1 at 2.87 Å), 1 Bi at 3.02 Å and 10 Zr at 3.08 to 3.75 Å", "Zr2": "4 Bi (2 at 3.03 and 2 at 3.07 Å), 8 Zr at 3.22 to 3.75 Å and 1 Mn at 3.31 Å", "Zr3": "3 Mn (2 at 2.82 and 1 at 2.99 Å), 2 Bi at 3.18 Å and 10 Zr at 3.36 to 3.75 Å", "Zr4": "2 Mn at 2.67 Å (89° apart), 2 Bi at 3.04 and 3.13 Å and 10 Zr at 3.11 to 3.75 Å", "Mn": "9 Zr at 2.67 to 3.31 Å", "Bi": "9 Zr at 3.02 to 3.18 Å"}, "shortest_distances_of_other_pairs_Å": {"Mn–Mn": 3.75, "Bi–Bi": 3.75}, "lowest_mixture_of_other_formulas": [{"formula": "Zr6MnBi2", "space_group": "P-62m", "share_of_atoms": 0.75, "formation_energy_eV_per_atom": -0.342, "structure_is_from": "the Materials Project"}, {"formula": "ZrMn2", "space_group": "P6_3/mmc", "share_of_atoms": 0.125, "formation_energy_eV_per_atom": -0.171, "structure_is_from": "the Materials Project"}, {"formula": "Zr", "share_of_atoms": 0.125}], "energy_above_that_mixture_meV_per_atom": 43}, "structure": {"cell": {"a": 7.774, "b": 3.753, "c": 18.15}, "sites": [["Zr", "4c", 0.0048, 0.25, 0.0672], ["Zr", "4c", 0.0351, 0.25, 0.7898], ["Zr", "4c", 0.1319, 0.25, 0.5518], ["Zr", "4c", 0.1529, 0.25, 0.3518], ["Mn", "4c", 0.2478, 0.25, 0.9478], ["Bi", "4c", 0.2729, 0.25, 0.1873]], "relaxed_in": "r²SCAN", "before_relaxation": {"source": "a calculated one from the Alexandria database", "space_group": "Pnma", "cell": {"a": 7.819, "b": 3.619, "c": 18.407}, "sites": [["Zr", "4c", 0.0061, 0.25, 0.0673], ["Zr", "4c", 0.0375, 0.25, 0.7914], ["Zr", "4c", 0.1334, 0.25, 0.5461], ["Zr", "4c", 0.1523, 0.25, 0.3545], ["Mn", "4c", 0.2449, 0.25, 0.9492], ["Bi", "4c", 0.2738, 0.25, 0.1871]]}}, "notes_on_the_results": {"notes": ["DFT reaches this structure both by itself and after a learned potential has taken the relaxation's first steps. No distortion of lower symmetry was looked for, except any that an order of spins or orbitals brings, so the crystal may be unstable against one."]}, "run_times": {"relaxation_and_ground_state": ["The learned potential PET-OMat, first guess at the structure, which DFT may not use (24 atoms): 12 s on 4 vCPUs (AMD EPYC).", "Our DFT code, r²SCAN single point (24 atoms, 20 k-points, spin-polarised): 50 s on 4 vCPUs (Intel Xeon).", "Our DFT code, r²SCAN single point, 13 runs: from 25 s (24 atoms, 96 k-points, light settings) to 2.2 min (48 atoms, 48 k-points, spin-polarised, light settings) on 16 vCPUs, summing to 14 min.", "Our DFT code, r²SCAN relaxation, 3 runs (24 atoms, spin-polarised): from 27 s (36 k-points, 5 steps) to 99 s (80 k-points, 7 steps) on 16 vCPUs, summing to 3.6 min.", "Our DFT code, r²SCAN single point (24 atoms, 20 k-points, spin-polarised): 2.4 min on 4 vCPUs (Intel Xeon).", "Our DFT code, r²SCAN single point (24 atoms, 96 k-points, spin-polarised, light settings): 1.8 min on 16 vCPUs (Intel Xeon).", "Our DFT code, r²SCAN single point with band energies (24 atoms, 180 k-points, bands at 110 k-points, spin-polarised): 3.6 min on 16 vCPUs (Intel Xeon).", "Our DFT code, r²SCAN single point with density of states (24 atoms, 32 k-points, 256-point k-mesh for the density of states, spin-polarised): 60 s on 16 vCPUs (Intel Xeon).", "Our DFT code, r²SCAN+SOC single point with density of states (24 atoms, 32 k-points, 256-point k-mesh for the density of states): 4.3 min on 16 vCPUs (Intel Xeon).", "Together these used 7.8 vCPU-hours."]}}